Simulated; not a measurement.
{"formula": "AuAlIn", "space_group": "Fm-3m", "property": "random alloy", "of": {"alloy": "Au(Al1-xInx)2", "x": 0.5}, "method": {"name": "r²SCAN on a special quasirandom cell of 63 atoms, at 0 K and without the entropy of mixing", "program": "The DFT code, and icet 4.0 for the arrangement", "known_error": "We have no test on such alloys, and in our tests on eight alloys of two metals, the mixing energy missed the measured or fitted one by 17 meV per atom on average, and by 48 in Cu–Au."}, "notes": ["Neither end member was found to have moments, and the cell was calculated without spin.", "The distances are means over each shared site's 4 nearest atoms.", "The formation energy is relative to fcc Au, fcc Al and tetragonal In."], "structure": {"cell": {"a": 6.289}, "sites": [["Au", "4a", 0, 0, 0], [{"Al": 0.5, "In": 0.5}, "8c", 0.25, 0.25, 0.25]], "relaxed_in": "r²SCAN", "starting_structure": "one between the relaxed AuAl2 and AuIn2, both begun in the structure of AuAl2, which is a measured one from the Crystallography Open Database"}, "values": {"mixing_energy_meV_per_atom": 54.6, "interaction_parameter_eV_per_shared_site": 0.328, "formation_energy_eV_per_atom": -0.343, "density_g_per_cm3": 9.05, "volume_Å3_per_atom": 20.73, "volume_above_vegards_law_percent": -0.1, "mean_nearest_neighbour_distances_Å": {"Au–Al": 2.66, "Au–In": 2.79}}, "ground_state": {"method": "r²SCAN", "program": "dft", "energy_above_hull_meV_per_atom": 55}, "notes_on_the_results": {"notes": ["The mixing energy takes the end members on the cell's own k-points, and would be 54.6 meV per atom with them on their usual meshes. In our tests on small cells of metals, the k-points left errors of up to 4 meV per atom in the mixing energy.", "The structure is the supercell's average, in AuAl2's symmetry, and the atoms lie up to 0.27 Å from its sites. A learned potential took the relaxation's first steps, and DFT finished it.", "Another structure of this formula, one from OQMD in space group P4/nmm, lies 32 meV per atom below the crystal. That structure has a formation energy of −0.375 eV per atom and 20.7 Å³ per atom, and is listed with 6 atoms in its primitive cell. On its own mesh of k-points, that structure's gap is zero in r²SCAN."]}, "run_times": {"this_property": ["r²SCAN single point, 9 runs (3 atoms): from 2 s (8×8×8 k-mesh, light settings) to 27 s (1,680 k-points) on 4 vCPUs, summing to 62 s.", "r²SCAN single point, 2 runs: 12 s (3 atoms, 1,680 k-points) and 4.8 min (63 atoms, 80 k-points) on 16 vCPUs (AMD EPYC).", "r²SCAN relaxation, 4 runs (3 atoms, 4 steps): from 5 s (9×9×9 k-mesh) to 29 s (14×14×14 k-mesh) on 4 vCPUs, summing to 57 s.", "r²SCAN relaxation (63 atoms, 36 k-points, 4 steps): 14 min on 16 vCPUs (AMD EPYC).", "r²SCAN single point with band energies, 2 runs (3 atoms, 9×9×9 k-mesh): 2 s (bands at 145 k-points) and 8 s (bands at 108 k-points) on 4 vCPUs.", "r²SCAN single point with density of states (3 atoms, 14×14×14 k-mesh): 4 s on 4 vCPUs (AMD EPYC).", "r²SCAN+SOC single point with density of states (3 atoms, 14×14×14 k-mesh): 6 s on 16 vCPUs (AMD EPYC).", "The learned potential PET-MAD, first guess at the structure, which DFT may not use (3 atoms): 12 s on 4 vCPUs (AMD EPYC).", "The learned potential PET-MAD, relaxations of the shaken end members, with the choice of their supercell (63 atoms): 42 s on 4 vCPUs (AMD EPYC).", "icet and the learned potential PET-MAD, search for a special quasirandom structure, and its relaxation to start DFT from (63 atoms): 29 s on 4 vCPUs (AMD EPYC).", "Together these used 5.2 vCPU-hours.", "Of these, the runs added for a random alloy's supercell (methods run: r²SCAN, a learned potential) used 5.2 vCPU-hours.", "A calculation may also rest on runs that weren't added for it.", "Its runs, timed or not, include those on its pure end members."]}}